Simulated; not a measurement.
{"formula": "BaTiO3", "space_group": "R3m", "property": "quasiparticle band gap", "method": {"name": "G₀W₀ from r²SCAN with the DFT code's correction for the incomplete basis, without phonons or spin–orbit coupling, but for the values that name the coupling", "program": "The DFT code, with the basis correction from", "known_error": "In our tests on 28 compounds of Ti, V or Cr, G₀W₀ from r²SCAN with the basis correction and the self-energy's diagonal alone missed 9 measured band gaps by 0.3 eV on average (by 6% in the median) and by 0.9 at worst, and was too wide in 7 and too narrow in 2. It lay from 0.27 eV below to 2.61 eV above the 19 measured optical gaps, which excitons can lower, and differed from them by 32% in the median. Spin–orbit coupling was included in 24 of those tests."}, "notes": ["For the gap with spin–orbit coupling, each band edge is moved as the coupling moves it in r²SCAN.", "Excitons absorb light below this gap: by some tens of meV in a covalent semiconductor, by up to several tenths of an eV in an oxide, and by 1 to 4 eV where molecular ions or separate groups, such as NO₂⁻ or VO₄³⁻, hold them.", "Coordinates of k are in the reciprocal axes of the conventional cell."], "values": {"band_gap_eV": 4.1, "gap_type": "indirect", "valence_top_at": "zone-boundary point k = (0, 0, 1.5)", "conduction_bottom_at": "Γ", "least_direct_gap_eV": 4.51, "least_direct_gap_at": "near k = (0.08, 0.05, 0)", "numerical_error_eV": 0.25, "quasiparticle_weight_at_valence_top": 0.74, "quasiparticle_weight_at_conduction_bottom": 0.75, "gap_between_the_same_states_in_r²SCAN_eV": 2.87, "gap_between_the_same_states_with_bare_exchange_eV": 14.7, "band_gap_with_spin_orbit_eV": 4.09, "least_direct_gap_with_spin_orbit_eV": 4.46}, "measured": ["Measured on BaTiO3 (P4mm): band gap 3.3 eV.", "Measured on BaTiO3 (tetragonal, P4mm): band gap 3.2 eV (approximate).", "Measured on BaTiO3 (tetragonal, P4mm): band gap 3.3 eV.", "Measured on BaTiO3 (P4mm): smallest direct gap 3.05 eV (298 K, optical absorption).", "Measured on BaTiO3 (tetragonal, P4mm): smallest direct gap 3.13 eV (single crystal, 298 K, from k^2 extrapolation, optical absorption edge).", "Measured on BaTiO3 (tetragonal, P4mm): smallest direct gap 3.05 eV (single crystal, 298 K, from k^2 extrapolation, optical absorption edge)."], "structure": {"cell": {"a": 5.68, "c": 6.994}, "sites": [["Ba", "3a", 0, 0, 0], ["Ti", "3a", 0, 0, 0.4866], ["O", "9b", 0.1635, 0.8365, 0.3496]], "relaxed_in": "r²SCAN", "starting_structure": "a measured one from the Crystallography Open Database"}, "ground_state": {"method": "r²SCAN", "program": "dft", "energy_above_hull_meV_per_atom": 0, "band_gap_eV": 2.87, "magnetic_order": "none"}, "notes_on_the_results": {"notes": ["On 128 k-points, with the screening and the empty bands cut off at 100 eV, G₀W₀'s gap is an unconverged 4.15 eV between the final edge states. Extrapolating the mesh, from 32 and 128 points, changes that by 0.00 eV. The DFT code's own correction for the incomplete basis, taken from two further runs on that finer mesh, one without it and one with it and with the program's own choice of bands and screening cutoff, changes it by −0.06 eV. The numerical error is about ±0.25 eV, mostly from the basis. The basis's share of that error isn't measured for this crystal, but is taken as 40% of the correction, and at least 0.25 eV.", "The compact d levels of Ti converge very slowly with the basis in GW, so where they form a band edge, the gap rests on the DFT code's correction for that basis, and may be off by a few tenths of an eV. Its accuracy isn't established for Ti, where the error may be larger.", "Spin–orbit coupling changes r²SCAN's gap by under 0.02 eV.", "As is usual, this G₀W₀ takes only the self-energy's diagonal, and linearises the quasiparticle equation. The weights Z are from the runs without the basis correction.", "The DFT code gives the quasiparticle levels and their correction for the basis, and our own scripts extrapolate them in k-points and interpolate them onto a denser mesh of k-points."]}, "run_times": {"this_property": ["G₀W₀@r²SCAN quasiparticle energies with their ground state, 2 runs (5 atoms, 168 bands, 100 eV screening cutoff): 48 s (32 k-points) and 8.5 min (128 k-points) on 4 vCPUs (Intel Xeon).", "r²SCAN single point with band energies, 2 runs (5 atoms, 128 k-points): 3 s (bands at 2 k-points) and 5 s (bands at 15 k-points) on 4 vCPUs (Intel Xeon).", "G₀W₀@r²SCAN quasiparticle energies without the basis correction, with their ground state (5 atoms, 128 k-points, 168 bands, 100 eV screening cutoff): 25 s on 4 vCPUs (Intel Xeon).", "G₀W₀@r²SCAN quasiparticle energies with the basis correction, with their ground state (5 atoms, 128 k-points, 128 bands, 100 eV screening cutoff): 29 s on 4 vCPUs (Intel Xeon).", "r²SCAN+SOC single point with band energies (5 atoms, 128 k-points, with a search for the band edges): 58 s on 4 vCPUs (Intel Xeon).", "Together these used 45 vCPU-minutes."]}}